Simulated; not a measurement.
{"formula": "Fe3SnV2(PO4)6", "space_group": "P1", "property": "electric field gradients and quadrupole couplings", "method": {"name": "r²SCAN+U (U = 2.5 eV on Fe and 1 eV on V)", "program": "dft", "known_error": "In our tests on 74 crystals, none a known magnet or with a U, 83 quadrupole couplings lay typically 10% from the measured ones, but small ones can be far off, and in four salts with nearly degenerate d orbitals Fe's Mössbauer splittings were mostly 1.6 to 3 times too large."}, "notes": ["The gradients are for atoms at rest. Vzz is the tensor's principal value of largest size. A coupling is the size of eQVzz/h, for the isotope's tabulated quadrupole moment Q (Stone, IAEA, INDC(NDS)-0833, 2021). A site's number counts its element's sites in the structure's order.", "Spin–orbit coupling is left out, which can move the gradients at and beside Sn. In our tests it moved some heavy elements' by next to nothing, and Bi's in Bi₂Se₃ by over half.", "The gradients are those of the magnetic state, whose order, uneven filling of the orbitals or slight distortion can give a site a gradient or an asymmetry that the structure's symmetry forbids. Where it makes a site's atoms differ, the largest is given. An NQR line leaves out the hyperfine field of that order, which would split it.", "The remaining notes are on the crystal's structure and ground state.", "r²SCAN+U can choose the wrong magnetic order, or give one to a crystal that really has none.", "With a U, an order of the d orbitals can distort a crystal far more than it really does."], "caution": "Some of these results are doubtful; see the notes after them.", "values": {"sites": {"Fe1": {"Vzz_1e21_V_per_m2": 1.8, "asymmetry": 0.37}, "Fe2": {"Vzz_1e21_V_per_m2": 1.54, "asymmetry": 0.44}, "Fe3": {"Vzz_1e21_V_per_m2": 1.17, "asymmetry": 0.58}, "Sn": {"Vzz_1e21_V_per_m2": 2.09, "asymmetry": 0.62}, "V1": {"Vzz_1e21_V_per_m2": -6.08, "asymmetry": 0.18, "Vzz_axis": "at 67° to its shortest bond (to O)", "isotope": "51V", "quadrupole_coupling_size_MHz": 7.64, "highest_NQR_line_MHz": 1.63}, "V2": {"Vzz_1e21_V_per_m2": -2.91, "asymmetry": 0.09, "Vzz_axis": "at 69° to its shortest bond (to O)", "isotope": "51V", "quadrupole_coupling_size_MHz": 3.66, "highest_NQR_line_MHz": 0.784}, "P1": {"Vzz_1e21_V_per_m2": 2.36, "asymmetry": 0.51}, "P2": {"Vzz_1e21_V_per_m2": 1.69, "asymmetry": 0.61}, "P3": {"Vzz_1e21_V_per_m2": 2.29, "asymmetry": 0.48}, "P4": {"Vzz_1e21_V_per_m2": 1.7, "asymmetry": 0.72}, "P5": {"Vzz_1e21_V_per_m2": 2.39, "asymmetry": 0.55}, "P6": {"Vzz_1e21_V_per_m2": 1.75, "asymmetry": 0.64}, "O1": {"Vzz_1e21_V_per_m2": 10.2, "asymmetry": 0.13, "isotope": "17O", "quadrupole_coupling_size_MHz": 6.29, "highest_NQR_line_MHz": 1.88}, "O2": {"Vzz_1e21_V_per_m2": 9.52, "asymmetry": 0.59, "isotope": "17O", "quadrupole_coupling_size_MHz": 5.89, "highest_NQR_line_MHz": 1.67}, "O3": {"Vzz_1e21_V_per_m2": 9.83, "asymmetry": 0.66, "isotope": "17O", "quadrupole_coupling_size_MHz": 6.09, "highest_NQR_line_MHz": 1.7}, "O4": {"Vzz_1e21_V_per_m2": 10.3, "asymmetry": 0.12, "isotope": "17O", "quadrupole_coupling_size_MHz": 6.36, "highest_NQR_line_MHz": 1.9}, "O5": {"Vzz_1e21_V_per_m2": 10.1, "asymmetry": 0.15, "isotope": "17O", "quadrupole_coupling_size_MHz": 6.24, "highest_NQR_line_MHz": 1.86}, "O6": {"Vzz_1e21_V_per_m2": 9.7, "asymmetry": 0.73, "isotope": "17O", "quadrupole_coupling_size_MHz": 6.0, "highest_NQR_line_MHz": 1.66}, "O7": {"Vzz_1e21_V_per_m2": 9.75, "asymmetry": 0.74, "isotope": "17O", "quadrupole_coupling_size_MHz": 6.04, "highest_NQR_line_MHz": 1.67}, "O8": {"Vzz_1e21_V_per_m2": 10.3, "asymmetry": 0.1, "isotope": "17O", "quadrupole_coupling_size_MHz": 6.38, "highest_NQR_line_MHz": 1.91}, "O9": {"Vzz_1e21_V_per_m2": 10.5, "asymmetry": 0.11, "isotope": "17O", "quadrupole_coupling_size_MHz": 6.5, "highest_NQR_line_MHz": 1.95}, "O10": {"Vzz_1e21_V_per_m2": 9.69, "asymmetry": 0.74, "isotope": "17O", "quadrupole_coupling_size_MHz": 6.0, "highest_NQR_line_MHz": 1.66}, "O11": {"Vzz_1e21_V_per_m2": 9.77, "asymmetry": 0.72, "isotope": "17O", "quadrupole_coupling_size_MHz": 6.05, "highest_NQR_line_MHz": 1.67}, "O12": {"Vzz_1e21_V_per_m2": 12.4, "asymmetry": 0.25, "isotope": "17O", "quadrupole_coupling_size_MHz": 7.7, "highest_NQR_line_MHz": 2.28}, "O13": {"Vzz_1e21_V_per_m2": 10.5, "asymmetry": 0.12, "isotope": "17O", "quadrupole_coupling_size_MHz": 6.48, "highest_NQR_line_MHz": 1.94}, "O14": {"Vzz_1e21_V_per_m2": 10.1, "asymmetry": 0.94, "isotope": "17O", "quadrupole_coupling_size_MHz": 6.23, "highest_NQR_line_MHz": 1.67}, "O15": {"Vzz_1e21_V_per_m2": 9.52, "asymmetry": 0.6, "isotope": "17O", "quadrupole_coupling_size_MHz": 5.9, "highest_NQR_line_MHz": 1.67}, "O16": {"Vzz_1e21_V_per_m2": 12.6, "asymmetry": 0.2, "isotope": "17O", "quadrupole_coupling_size_MHz": 7.8, "highest_NQR_line_MHz": 2.32}, "O17": {"Vzz_1e21_V_per_m2": 10.5, "asymmetry": 0.1, "isotope": "17O", "quadrupole_coupling_size_MHz": 6.51, "highest_NQR_line_MHz": 1.95}, "O18": {"Vzz_1e21_V_per_m2": 9.86, "asymmetry": 0.66, "isotope": "17O", "quadrupole_coupling_size_MHz": 6.1, "highest_NQR_line_MHz": 1.71}, "O19": {"Vzz_1e21_V_per_m2": 9.98, "asymmetry": 0.89, "isotope": "17O", "quadrupole_coupling_size_MHz": 6.17, "highest_NQR_line_MHz": 1.66}, "O20": {"Vzz_1e21_V_per_m2": 10.2, "asymmetry": 0.14, "isotope": "17O", "quadrupole_coupling_size_MHz": 6.29, "highest_NQR_line_MHz": 1.88}, "O21": {"Vzz_1e21_V_per_m2": 12.5, "asymmetry": 0.21, "isotope": "17O", "quadrupole_coupling_size_MHz": 7.76, "highest_NQR_line_MHz": 2.31}, "O22": {"Vzz_1e21_V_per_m2": 9.71, "asymmetry": 0.57, "isotope": "17O", "quadrupole_coupling_size_MHz": 6.01, "highest_NQR_line_MHz": 1.71}, "O23": {"Vzz_1e21_V_per_m2": 10.1, "asymmetry": 0.94, "isotope": "17O", "quadrupole_coupling_size_MHz": 6.24, "highest_NQR_line_MHz": 1.67}, "O24": {"Vzz_1e21_V_per_m2": 10.4, "asymmetry": 0.09, "isotope": "17O", "quadrupole_coupling_size_MHz": 6.41, "highest_NQR_line_MHz": 1.92}}}, "structure": {"cell": {"a": 8.44, "b": 8.45, "c": 8.48, "alpha": 61.06, "beta": 61.1, "gamma": 61.2}, "sites": [["Fe", "1a", 0, 0, 0], ["Fe", "1a", 0.2087, 0.209, 0.2058], ["Fe", "1a", 0.4993, 0.5013, 0.4999], ["Sn", "1a", 0.7101, 0.7123, 0.71], ["V", "1a", 0.3532, 0.3546, 0.3529], ["V", "1a", 0.8579, 0.8598, 0.8568], ["P", "1a", 0.108, 0.808, 0.3967], ["P", "1a", 0.3056, 0.6027, 0.9042], ["P", "1a", 0.3964, 0.1095, 0.805], ["P", "1a", 0.6019, 0.9051, 0.3041], ["P", "1a", 0.8061, 0.3975, 0.107], ["P", "1a", 0.9045, 0.3072, 0.601], ["O", "1a", 0.0337, 0.8512, 0.2453], ["O", "1a", 0.1045, 0.2953, 0.4448], ["O", "1a", 0.1096, 0.7613, 0.9176], ["O", "1a", 0.1765, 0.9625, 0.3582], ["O", "1a", 0.2456, 0.0346, 0.8459], ["O", "1a", 0.2622, 0.6075, 0.4139], ["O", "1a", 0.2928, 0.4446, 0.1015], ["O", "1a", 0.3559, 0.1773, 0.96], ["O", "1a", 0.3555, 0.5362, 0.7446], ["O", "1a", 0.4128, 0.2656, 0.6058], ["O", "1a", 0.4455, 0.1038, 0.2906], ["O", "1a", 0.4598, 0.6721, 0.8708], ["O", "1a", 0.5342, 0.7466, 0.3509], ["O", "1a", 0.5991, 0.9514, 0.7908], ["O", "1a", 0.6045, 0.4132, 0.2615], ["O", "1a", 0.6706, 0.8683, 0.4595], ["O", "1a", 0.7469, 0.3564, 0.5315], ["O", "1a", 0.7618, 0.9181, 0.1089], ["O", "1a", 0.7923, 0.601, 0.9494], ["O", "1a", 0.8491, 0.2471, 0.0314], ["O", "1a", 0.8679, 0.4609, 0.672], ["O", "1a", 0.9176, 0.1102, 0.7588], ["O", "1a", 0.9487, 0.7942, 0.5986], ["O", "1a", 0.9598, 0.357, 0.1772]], "relaxed_in": "r²SCAN+U (U = 2.5 eV on Fe and 1 eV on V)", "starting_structure": "a calculated one from the Alexandria database"}, "ground_state": {"method": "r²SCAN+U", "program": "dft", "energy_above_hull_meV_per_atom": 53, "magnetic_order": "ferrimagnetic", "kind_of_order_is_decided_in_this_method": false}, "notes_on_the_results": {"notes": ["By Löwdin's projections, V1's d orbitals hold 3.18 electrons, and dxy + dx²−y² − (dxz + dyz)/2 − dz² is −0.25, with z along the axis of Vzz; V2's d orbitals hold 3.33 electrons, and dxy + dx²−y² − (dxz + dyz)/2 − dz² is −0.07, with z along the axis of Vzz. These counts move charge from anions to cations, so they compare only between sites with like neighbours, and to about 0.03 electron. A positive imbalance makes Vzz more positive, but uneven p orbitals, which aren't counted, often outweigh it.", "At Fe1, Fe2, Fe3, Sn, P1, P2, P3, P4, P5, P6, O1, O2, O3, O4, O5, O6, O7, O8, O9, O10, O11, O12, O13, O14, O15, O16, O17, O18, O19, O20, O21, O22, O23 and O24, a coarser mesh of k-points may change the gradient by up to a quarter, or by 0.04 × 10²¹ V/m² where it is small.", "Where the asymmetry is near 1, Vzz's sign and axis say little.", "The remaining notes are on the crystal's structure and ground state.", "The crystal's structure is within 0.1 Å of space group R3.", "The crystal's relaxation began in space group R3 with 36 atoms in the primitive cell, and didn't keep that symmetry.", "The magnetic order is undecided, since the lowest states are too close to rank with confidence.", "The electrons with a U may settle in several states, and this is the lowest that a search found in this cell.", "The ground state's Fermi level lies about 0.1 eV above a gap of about 0.4 eV, with 1 electron between them for every 36 atoms, and less than 0.1 eV below a gap of about 0.9 eV, with 1 hole between them for every 36 atoms.", "The crystal comes out as a metal with its U, which suits insulators: a U favours moments, and an order of charges or orbitals that would open a gap can be missed."]}, "run_times": {"this_property": ["r²SCAN+U single point with electric field gradients, 2 runs (36 atoms, spin-polarised): 6.9 min (5×5×5 k-mesh) and 7.1 min (6×6×6 k-mesh) on 16 vCPUs (AMD EPYC).", "r²SCAN+U single point (36 atoms, 6×6×6 k-mesh, spin-polarised): 8.5 min on 16 vCPUs (AMD EPYC).", "Together these used 6.0 vCPU-hours."]}}